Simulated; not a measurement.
{"formula": "Ca4MgIr", "space_group": "C2/c", "property": "relaxed structure and formation energy", "method": {"name": "r²SCAN", "program": "our DFT code", "known_error": "On alloys and other crystals with few anions or none in our tests, it missed measured formation enthalpies by 0.05 eV per atom and volumes by 1.5% on average. Its competing phases and elements may have used any of our builds. Put on one zero, their energies agreed within 0.13 meV per atom in nine of ten, but about one magnetic run in fifty ended in another state."}, "notes": ["A learned potential took the relaxation's first steps, and DFT finished it. No distortion of lower symmetry was looked for, except any that an order of spins or orbitals brings, so the crystal may be unstable against one.", "The values with spin–orbit coupling rest on a further run, with no atom moved. All the others leave it out. In our tests on six compounds, our DFT code and VASP differed by 0.01 eV per atom on average in the coupling's effect on the formation energy.", "The hull is built from a list of measured and predicted phases of these elements, in the same method. Most of those were relaxed by a learned potential and then loosely by DFT, which in a few left the potential's cell as it was.", "In our tests the cohesive energies of 22 transition metals missed by 0.4 eV per atom on average, and a compound carries its elements' errors in proportion.", "The states at the Fermi level are averaged over about 0.1 eV.", "A label such as Ca1 counts that element's sites, in the structure's order.", "The formation energy is relative to fcc Ca, hcp Mg and fcc Ir.", "Our list of phases has no other structure of this formula, so none was compared."], "caution": "Some of these results are doubtful; see the notes after them.", "values": {"formation_energy_eV_per_atom": -0.221, "energy_above_hull_meV_per_atom": 37, "cohesive_energy_eV_per_atom": 3.08, "band_gap_eV": 0.0, "states_at_fermi_level_per_eV_per_atom": 0.61, "unenhanced_sommerfeld_coefficient_mJ_per_K2_per_mol_of_atoms": 1.44, "density_g_per_cm3": 3.33, "volume_Å3_per_atom": 31.27, "magnetic_order": "none", "formation_energy_with_spin_orbit_eV_per_atom": -0.209, "band_gap_with_spin_orbit_eV": 0.0, "states_at_fermi_level_with_spin_orbit_per_eV_per_atom": 0.61, "dimensions_of_bonding": 3, "is_polar": false, "nearest_neighbours_Å": {"Ca–Ir": 2.87, "Ca–Mg": 3.41}, "neighbours": {"Ca1": "2 Ir at 2.87 and 2.90 Å (66° apart), 2 Mg at 3.42 and 3.49 Å and 6 Ca at 3.48 to 3.69 Å", "Ca2": "2 Ir at 3.01 and 3.03 Å (63° apart), 3 Mg (1 at 3.41, 1 at 3.77 and 1 at 3.81 Å) and 6 Ca at 3.48 to 3.77 Å", "Mg": "10 Ca at 3.41 to 3.81 Å", "Ir": "8 Ca at 2.87 to 3.03 Å and 2 Ir at 3.15 Å"}, "lowest_mixture_of_other_formulas": [{"formula": "Ca4Ir", "space_group": "I4_1/amd", "share_of_atoms": 0.729, "formation_energy_eV_per_atom": -0.276, "structure_is_by_analogy": true}, {"formula": "CaMg2", "space_group": "P6_3/mmc", "share_of_atoms": 0.188, "formation_energy_eV_per_atom": -0.131, "structure_is_from": "the Materials Project"}, {"formula": "CaMg2Ir", "space_group": "Pnma", "share_of_atoms": 0.083, "formation_energy_eV_per_atom": -0.392, "structure_is_by_analogy": true}], "energy_above_that_mixture_meV_per_atom": 37}, "structure": {"cell": {"a": 9.27, "b": 13.665, "c": 6.292, "beta": 109.67}, "sites": [["Ca", "8f", 0.1052, 0.1636, 0.0555], ["Ca", "8f", 0.2302, 0.4237, 0.3677], ["Mg", "4e", 0, 0.625, 0.25], ["Ir", "4e", 0, 0.0004, 0.25]], "relaxed_in": "r²SCAN", "before_relaxation": {"source": "a calculated one from the Alexandria database", "space_group": "C2/c", "cell": {"a": 9.258, "b": 13.744, "c": 6.291, "beta": 109.86}, "sites": [["Ca", "8f", 0.1058, 0.1647, 0.056], ["Ca", "8f", 0.2289, 0.4246, 0.3659], ["Mg", "4e", 0, 0.6244, 0.25], ["Ir", "4e", 0, 0.0005, 0.25]]}}, "notes_on_the_results": {"notes": ["In a separate calculation of its elastic constants at 0 K, a strain lowered the structure's energy, so it came out mechanically unstable. These values are for it undistorted.", "No moments survive from a start with parallel spins. The first, coarse run had moments, which died in the relaxation."]}, "run_times": {"relaxation_and_ground_state": ["The learned potential PET-MAD, first guess at the structure, which DFT may not use (12 atoms): 15 s on 4 vCPUs (AMD EPYC).", "Our DFT code, r²SCAN single point, 2 runs (12 atoms): 13 s (96 k-points, light settings) and 29 s (24 k-points, spin-polarised) on 4 vCPUs (AMD EPYC).", "Our DFT code, r²SCAN single point, 2 runs (12 atoms): 12 s (96 k-points, spin-polarised, light settings) and 16 s (288 k-points) on 16 vCPUs (AMD EPYC).", "Our DFT code, r²SCAN relaxation, 2 runs (12 atoms, 96 k-points, spin-polarised, 4 steps): 34 to 45 s each on 16 vCPUs (AMD EPYC).", "Our DFT code, r²SCAN single point with band energies (12 atoms, 135 k-points, bands at 188 k-points): 19 s on 16 vCPUs (AMD EPYC).", "Our DFT code, r²SCAN single point with density of states (12 atoms, 75 k-points, 600-point k-mesh for the density of states): 20 s on 16 vCPUs (AMD EPYC).", "Our DFT code, r²SCAN+SOC single point with density of states (12 atoms, 75 k-points, 600-point k-mesh for the density of states): 67 s on 16 vCPUs (AMD EPYC).", "Together these used 61 vCPU-minutes."]}}